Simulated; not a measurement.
{"material": "CoAl(110) on LaScO₃(001) (orthorhombic perovskite structure)", "family": "metal films on oxides and halides", "design": {"metal": "CoAl(110)", "substrate": "LaScO3(001)"}, "interface": "CoAl(110) on LaScO₃(001) (orthorhombic perovskite structure)", "metal_structure": "caesium chloride", "model": "A clean film on a clean face, at 0 K. It is strained to a common cell with at least six of its atoms to a layer, and never to a smaller one or a multiple of that, even where the two lattices match, so it usually meets the face at many different sites. The work of adhesion is the work to part them, or twice the metal's surface energy if that is less. The contact angle follows from it by the Young–Dupré equation.", "method": "r²SCAN+rVV10 with PAW at 450 eV, in the DFT code. The learned potential PET-MAD searched for the face's reconstruction and the film's placing, and DFT relaxed the lowest that it found, with the ceramic's lower half held and the film's outer layers rigid. There is no dipole correction. Each material's crystal and surface energy, and an insulator's band edges, were calculated once beforehand, and aren't among this design's timed runs.", "check_against_measurements": {"summary": "The work of adhesion was compared with published wetting, mostly read at second hand (Harding 1970, Ogino 1973, Li 1992, Gladkikh 2015, and others). Nearly all is of liquid drops, whose works were divided by 0.78, the median ratio of the liquids' measured tensions to the calculated surface energies. On 46 pairs, changes were 0.73 J/m² off, against 0.84 for predicting none, but changes of substrate alone were no better than predicting none, and Fe, Co and Ni on silica came out about 1 J/m² too low. So the least change is supported only for a change of metal. A single contact angle, fitted to all pairs, does better, at 0.60. Pairs that reacted in the laboratory were left out, though some are allowed here, such as Ti on MgO. The angle was not scored, and the height and the barrier are unchecked. Three pairs that were found later, on Y₂O₃ and BaTiO₃, were missed by 0.4 to 0.6 J/m², and leave those figures nearly as they are. Only 16 of the listed crystals were compared, so the rest are unchecked, as are films of Sb, Bi and compounds.", "properties": {"work of adhesion": {"bar": "missed, with an error in a change of 0.73 J/m² where at most 0.45 was allowed, and 73% of signs right where 80% were needed", "least_change_taken_as_resolved": "0.8 J/m²"}}, "failed": {"a work of adhesion's change between two substrates": "an error in a change of 0.68 J/m², against a bar of 0.45 and 0.60 for predicting no change"}}, "warnings": ["The film is perfectly ordered, and none of its elements is let gather at a face. Its contact angle is only formal."], "work_of_adhesion_J_per_m2": 1.63, "work_to_part_J_per_m2": 1.63, "work_to_part_before_sides_relax_J_per_m2": 2.12, "work_to_part_by_PET_MAD_J_per_m2": 1.3, "given_back_as_sides_relax_J_per_m2": {"film": 0.21, "ceramic": 0.28}, "contact_angle_degrees": 113, "metal_surface_energy_J_per_m2": 2.67, "ceramic_surface_energy_mean_of_both_faces_J_per_m2": 1.52, "first_layer_above_highest_ceramic_atom_angstrom": 1.95, "first_layer_to_nearest_ceramic_atom": {"Al–O": {"least_angstrom": 1.81, "mean_angstrom": 2.59, "film_atoms": 4, "film_atoms_near_the_least": 2, "near_means_within_angstrom": 0.35}, "Al–La": {"least_angstrom": 3.38, "mean_angstrom": 3.59, "film_atoms": 4, "film_atoms_near_the_least": 2, "near_means_within_angstrom": 0.35}, "Al–Sc": {"least_angstrom": 3.18, "mean_angstrom": 3.21, "film_atoms": 4, "film_atoms_near_the_least": 4, "near_means_within_angstrom": 0.35}, "Co–O": {"least_angstrom": 2.05, "mean_angstrom": 2.94, "film_atoms": 4, "film_atoms_near_the_least": 1, "near_means_within_angstrom": 0.35}, "Co–La": {"least_angstrom": 2.8, "mean_angstrom": 3.35, "film_atoms": 4, "film_atoms_near_the_least": 2, "near_means_within_angstrom": 0.35}, "Co–Sc": {"least_angstrom": 3.36, "mean_angstrom": 3.99, "film_atoms": 4, "film_atoms_near_the_least": 2, "near_means_within_angstrom": 0.35}}, "in_the_top_angstrom_of_a_cell_of_the_bare_face": "3 O, 2 La and 2 Sc", "area_angstrom2": 46.6, "film_principal_strains": [0.0249, 0.0127], "angle_as_laid_between_film_shortest_in_plane_bond_and_face_shortest_repeat_degrees": 54.4, "k_mesh": [5, 3, 1], "electron_barrier_with_HSE06_edges_eV": 2.42, "ceramic_HSE06_gap_on_its_mesh_eV": 5.86, "barrier_range_over_the_middle_atoms_eV": 0.4, "barrier_definition": "The bulk's HSE06 conduction edge, lined up on the electrostatic potential at the slab's middle atoms, less the slab's r²SCAN+rVV10 Fermi level. The range is the span of those atoms' line-ups. That span is between single sites of a thin, relaxed slab, and isn't the mean's error. In 173 test designs the innermost atoms alone moved the mean by at most about 0.25 eV.", "bulk_HSE06_and_r2SCAN_edges_seconds_on_16_CPUs": 309, "crystals": ["LaScO₃ is indexed in Pnma, with a = 5.776 Å, b = 8.071 Å, c = 5.665 Å, as DFT relaxed it. It started from the Crystallography Open Database's entry 1532823, which PET-MAD relaxed first.", "CoAl is indexed in Pm-3m, with a = 2.818 Å, as DFT relaxed it. It started from the Materials Project's entry mp-284, which PET-MAD relaxed first."], "structure_relaxed_by_PET_MAD": {"cell_angstrom": [[5.776, 0.0, 0.0], [0.0, 8.071, 0.0], [0.0, 0.0, 29.126]], "elements": ["O", "O", "O", "La", "Sc", "Sc", "La", "O", "O", "O", "O", "O", "O", "La", "Sc", "Sc", "La", "O", "O", "O", "O", "O", "O", "La", "Sc", "Sc", "La", "O", "O", "O", "O", "O", "O", "La", "Sc", "Sc", "La", "O", "O", "O", "Al", "Al", "Al", "Al", "Co", "Co", "Co", "Co", "Al", "Al", "Al", "Al", "Co", "Co", "Co", "Co", "Al", "Al", "Al", "Al", "Co", "Co", "Co", "Co", "Al", "Al", "Al", "Al", "Co", "Co", "Co", "Co"], "positions_angstrom": [[3.713, 4.114, 5.5], [3.713, 8.003, 5.502], [0.271, 2.022, 5.806], [2.697, 6.058, 6.321], [5.529, 0.083, 6.372], [5.529, 3.96, 6.371], [2.684, 2.023, 6.149], [0.149, 6.058, 6.53], [1.631, 3.757, 7.514], [1.63, 0.295, 7.516], [4.666, 3.684, 8.126], [4.666, 0.357, 8.128], [3.124, 6.056, 8.607], [0.253, 2.021, 9.157], [2.876, 8.07, 9.166], [2.877, 4.042, 9.165], [5.584, 6.056, 9.18], [2.703, 2.02, 9.693], [1.18, 4.453, 10.339], [1.18, 7.654, 10.339], [4.072, 4.446, 10.883], [4.072, 7.664, 10.882], [5.579, 2.021, 11.494], [2.647, 6.057, 11.953], [5.776, 8.073, 12.045], [5.776, 4.04, 12.045], [3.158, 2.023, 12.008], [0.21, 6.057, 12.593], [1.807, 3.676, 13.067], [1.813, 0.362, 13.061], [4.603, 3.653, 13.783], [4.608, 0.385, 13.787], [3.091, 6.059, 14.391], [5.873, 2.024, 15.092], [2.794, 0.043, 14.774], [2.794, 4.003, 14.773], [5.502, 6.061, 14.921], [2.66, 2.024, 15.448], [1.005, 4.257, 15.723], [1.004, 7.865, 15.721], [6.931, 4.09, 17.524], [6.932, 8.025, 17.523], [4.098, 4.037, 17.706], [4.097, 8.082, 17.705], [5.409, 6.059, 17.88], [5.479, 2.024, 17.811], [8.512, 6.058, 17.791], [8.474, 2.024, 17.499], [6.975, 6.06, 19.651], [6.993, 2.025, 19.61], [4.053, 6.06, 19.728], [4.044, 2.025, 19.662], [5.541, 4.034, 19.671], [5.542, 8.087, 19.67], [8.383, 4.024, 19.655], [8.383, 8.097, 19.655], [6.96, 4.043, 21.633], [6.96, 8.079, 21.633], [4.072, 4.043, 21.633], [4.072, 8.079, 21.633], [5.516, 6.061, 21.633], [5.516, 2.025, 21.633], [8.404, 6.061, 21.633], [8.404, 2.025, 21.633], [6.96, 6.061, 23.626], [6.96, 2.025, 23.626], [4.072, 6.061, 23.626], [4.072, 2.025, 23.626], [5.516, 4.043, 23.626], [5.516, 8.079, 23.626], [8.404, 4.043, 23.626], [8.404, 8.079, 23.626]]}, "structure_relaxed_by_DFT": {"cell_angstrom": [[5.776, 0.0, 0.0], [0.0, 8.071, 0.0], [0.0, 0.0, 29.126]], "elements": ["O", "O", "O", "La", "Sc", "Sc", "La", "O", "O", "O", "O", "O", "O", "La", "Sc", "Sc", "La", "O", "O", "O", "O", "O", "O", "La", "Sc", "Sc", "La", "O", "O", "O", "O", "O", "O", "La", "Sc", "Sc", "La", "O", "O", "O", "Al", "Al", "Al", "Al", "Co", "Co", "Co", "Co", "Al", "Al", "Al", "Al", "Co", "Co", "Co", "Co", "Al", "Al", "Al", "Al", "Co", "Co", "Co", "Co", "Al", "Al", "Al", "Al", "Co", "Co", "Co", "Co"], "positions_angstrom": [[3.713, 4.114, 5.5], [3.713, 8.003, 5.502], [0.271, 2.022, 5.806], [2.697, 6.058, 6.321], [5.529, 0.083, 6.372], [5.529, 3.96, 6.371], [2.684, 2.023, 6.149], [0.149, 6.058, 6.53], [1.631, 3.757, 7.514], [1.63, 0.295, 7.516], [4.666, 3.684, 8.126], [4.666, 0.357, 8.128], [3.124, 6.056, 8.607], [0.253, 2.021, 9.157], [2.876, 8.07, 9.166], [2.877, 4.042, 9.165], [5.584, 6.056, 9.18], [2.703, 2.02, 9.693], [1.18, 4.453, 10.339], [1.18, 7.654, 10.339], [4.073, 4.439, 10.87], [4.073, 7.673, 10.871], [5.605, 2.02, 11.494], [2.66, 6.056, 11.954], [5.782, 8.078, 12.034], [5.783, 4.032, 12.035], [3.158, 2.021, 12.032], [0.188, 6.055, 12.549], [1.801, 3.678, 13.087], [1.8, 0.363, 13.087], [4.615, 3.651, 13.764], [4.615, 0.39, 13.764], [3.101, 6.056, 14.347], [5.936, 2.02, 15.047], [2.824, 0.028, 14.785], [2.824, 4.012, 14.786], [5.547, 6.056, 14.855], [2.635, 2.02, 15.432], [1.03, 4.268, 15.727], [1.03, 7.843, 15.728], [6.908, 4.102, 17.53], [6.908, 8.015, 17.531], [4.08, 4.025, 17.712], [4.08, 8.093, 17.713], [5.363, 6.058, 17.87], [5.471, 2.023, 17.808], [8.512, 6.058, 17.803], [8.458, 2.023, 17.486], [6.952, 6.059, 19.629], [6.983, 2.023, 19.592], [4.042, 6.059, 19.731], [4.03, 2.023, 19.655], [5.525, 4.033, 19.672], [5.525, 8.085, 19.672], [8.37, 4.027, 19.641], [8.37, 8.091, 19.641], [6.947, 4.042, 21.621], [6.947, 8.077, 21.621], [4.059, 4.042, 21.621], [4.059, 8.077, 21.621], [5.503, 6.059, 21.621], [5.503, 2.024, 21.621], [8.391, 6.059, 21.621], [8.391, 2.024, 21.621], [6.947, 6.059, 23.613], [6.947, 2.024, 23.613], [4.059, 6.059, 23.613], [4.059, 2.024, 23.613], [5.503, 4.042, 23.613], [5.503, 8.077, 23.613], [8.391, 4.042, 23.613], [8.391, 8.077, 23.613]]}, "run_times": ["search of a film's placings with PET-MAD (72 atoms): 46 s on 16 vCPUs (Intel Xeon).", "r²SCAN+rVV10 relaxation of a slab, 5 runs (32 to 72 atoms): 24 to 275 s each on 16 vCPUs (AMD EPYC, Intel Xeon).", "r²SCAN+rVV10 levels of a slab (72 atoms): 60 s on 16 vCPUs (AMD EPYC)."]}